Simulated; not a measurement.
{"formula": "Y2Ir4CuGa3", "space_group": "P-4m2", "property": "orbital make-up of the electronic states", "method": {"name": "r²SCAN, with Löwdin's projections of the states", "program": "our DFT code", "known_error": "In our tests on 61 crystals, our DFT code and VASP agreed within 0.05 eV on a centre and 1 point on a share nine times in ten, but another choice of orbitals often changes a share by 10 to 60% of itself, and typically moves a centre by 0.1 eV, or by 0.3 for an early metal's d and 0.7 for a metal's p."}, "notes": ["Our DFT code projects the states on free atoms' orbitals, made orthogonal by Löwdin's method, and our own script averages over energy, so counts and shares are approximate.", "A shell's centre is the mean energy of the middle 80% of its filled states, over all its element's atoms, and its marks are the means around their 10% and 90% points. Its count includes its share of the bonds, so a formally empty shell has one too.", "Energies are from the Fermi level, and states are counted down to −12 eV, or −17 for Y 4d, Ga 4s and Ga 4p. A shell may have gaps between its marks, so its centre is a mean and needn't be a level. Weight in a distant band can pull a mark far out, and the centre too.", "Densities of states are of both spins, and are converged to about 5%, except beside narrow peaks and in dips. Those at the Fermi level are averaged over about 0.1 eV, so beside a steep edge they take in its tail.", "The rest of the states lies in shells that aren't named, such as most elements' outer s, or in no orbital, as between the atoms. Most metals' empty p shells aren't projected on, so their neighbours' counts and shares take in part of that weight.", "The d shell of Y is wide enough to take in part of the neighbours' states, so its weight in the filled states and at the Fermi level can be too high.", "These states are calculated without spin–orbit coupling, which would split Ir 5d."], "values": {"filled_shells": {"Y 4d": {"electrons_per_atom": 1.9, "centre_eV": -2.85, "lower_mark_eV": -6.7, "upper_mark_eV": -0.6}, "Ir 5d": {"electrons_per_atom": 8.1, "centre_eV": -2.58, "lower_mark_eV": -4.6, "upper_mark_eV": -0.9}, "Cu 3d": {"electrons_per_atom": 9.7, "centre_eV": -2.93, "lower_mark_eV": -4.1, "upper_mark_eV": -1.3}, "Ga 4s": {"electrons_per_atom": 1.2, "centre_eV": -7.34, "lower_mark_eV": -8.9, "upper_mark_eV": -2.8}, "Ga 4p": {"electrons_per_atom": 2.3, "centre_eV": -3.57, "lower_mark_eV": -5.9, "upper_mark_eV": -0.9}}, "states_at_the_fermi_level_per_eV_per_atom": 0.41, "mean_states_per_eV_per_atom_in_ranges_from_the_fermi_level": {"−1.5 to 0 eV": 0.83, "−0.3 to 0 eV": 0.39, "0 to 0.3 eV": 0.42, "0 to 1.5 eV": 0.48}, "shares_at_the_fermi_level_percent": {"Ir 5d": 46, "Ga 4p": 22, "Y 4d": 17, "Ga 4s": 4, "Cu 3d": 3, "the rest": 9}, "states_at_the_fermi_level_per_eV_per_atom_of_its_element": {"Y 4d": 0.34, "Ir 5d": 0.47, "Cu 3d": 0.12, "Ga 4s": 0.049, "Ga 4p": 0.3}}, "structure": {"cell": {"a": 4.085, "c": 10.51}, "sites": [["Y", "2g", 0, 0.5, 0.2493], ["Ir", "1a", 0, 0, 0], ["Ir", "1b", 0.5, 0.5, 0], ["Ir", "2g", 0, 0.5, 0.6378], ["Cu", "1c", 0.5, 0.5, 0.5], ["Ga", "1d", 0, 0, 0.5], ["Ga", "2g", 0, 0.5, 0.8682]], "relaxed_in": "r²SCAN", "starting_structure": "a calculated one from the Alexandria database"}, "ground_state": {"method": "r²SCAN", "program": "our DFT code", "energy_above_hull_meV_per_atom": 62, "magnetic_order": "none"}, "notes_on_the_results": {"notes": ["Within 1.5 eV of the Fermi level the density of states, per eV and atom and averaged over about 0.1 eV, is highest (1.65) at −1.30 eV. Within 1.5 eV of the Fermi level it is lowest (0.38) at −0.15 eV."]}, "run_times": {"this_property": ["Our DFT code, r²SCAN single point with density of states (10 atoms, 324 k-points, 1,792-point k-mesh for the density of states): 32 s on 16 vCPUs (AMD EPYC)."]}}